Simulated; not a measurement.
{"formula": "C14H28CoNa2O20", "space_group": "P-1", "property": "electric field gradients and quadrupole couplings", "method": {"name": "r²SCAN+U+rVV10 (U = 2.3 eV on Co)", "program": "dft", "known_error": "In our tests on 74 crystals, none a known magnet or with a U, 83 quadrupole couplings lay typically 10% from the measured ones, but small ones can be far off, and in four salts with nearly degenerate d orbitals Fe's Mössbauer splittings were mostly 1.6 to 3 times too large."}, "notes": ["The gradients are for atoms at rest. Vzz is the tensor's principal value of largest size. A coupling is the size of eQVzz/h, for the isotope's tabulated quadrupole moment Q (Stone, IAEA, INDC(NDS)-0833, 2021). A site's number counts its element's sites in the structure's order.", "The gradients are those of the magnetic state, whose order, uneven filling of the orbitals or slight distortion can give a site a gradient or an asymmetry that the structure's symmetry forbids. Where it makes a site's atoms differ, the largest is given. An NQR line leaves out the hyperfine field of that order, which would split it.", "Our tests had no ²H. Where water or a CH₃, NH₃ or NH₄ group turns, a measured coupling is an average, and can be far smaller.", "The remaining notes are on the crystal's structure and ground state.", "In our tests on oxides, the gap in r²SCAN with a U missed measured ones by 0.5 eV on average, and was about as often too wide as too narrow.", "r²SCAN+U+rVV10 can choose the wrong magnetic order, or give one to a crystal that really has none."], "caution": "Some of these results are doubtful; see the notes after them.", "values": {"sites": {"Na": {"Vzz_1e21_V_per_m2": -0.66, "asymmetry": 0.13, "Vzz_axis": "towards a neighbouring O", "isotope": "23Na", "quadrupole_coupling_size_MHz": 1.66, "highest_NQR_line_MHz": 0.83}, "Co": {"Vzz_1e21_V_per_m2": 10.2, "asymmetry": 0.81, "isotope": "59Co", "quadrupole_coupling_size_MHz": 103, "highest_NQR_line_MHz": 20.6}, "H1": {"Vzz_1e21_V_per_m2": 2.96, "asymmetry": 0.1, "isotope": "2H", "quadrupole_coupling_size_MHz": 0.204, "highest_NQR_line_MHz": 0.158}, "H2": {"Vzz_1e21_V_per_m2": 2.77, "asymmetry": 0.1, "isotope": "2H", "quadrupole_coupling_size_MHz": 0.192, "highest_NQR_line_MHz": 0.148}, "H3": {"Vzz_1e21_V_per_m2": 3.38, "asymmetry": 0.11, "isotope": "2H", "quadrupole_coupling_size_MHz": 0.234, "highest_NQR_line_MHz": 0.182}, "H4": {"Vzz_1e21_V_per_m2": 3.34, "asymmetry": 0.13, "isotope": "2H", "quadrupole_coupling_size_MHz": 0.231, "highest_NQR_line_MHz": 0.18}, "H5": {"Vzz_1e21_V_per_m2": 3.53, "asymmetry": 0.11, "isotope": "2H", "quadrupole_coupling_size_MHz": 0.244, "highest_NQR_line_MHz": 0.19}, "H6": {"Vzz_1e21_V_per_m2": 3.73, "asymmetry": 0.11, "isotope": "2H", "quadrupole_coupling_size_MHz": 0.258, "highest_NQR_line_MHz": 0.2}, "H7": {"Vzz_1e21_V_per_m2": 2.83, "asymmetry": 0.06, "isotope": "2H", "quadrupole_coupling_size_MHz": 0.196, "highest_NQR_line_MHz": 0.15}, "H8": {"Vzz_1e21_V_per_m2": 3.57, "asymmetry": 0.11, "isotope": "2H", "quadrupole_coupling_size_MHz": 0.246, "highest_NQR_line_MHz": 0.192}, "H9": {"Vzz_1e21_V_per_m2": 2.82, "asymmetry": 0.12, "isotope": "2H", "quadrupole_coupling_size_MHz": 0.195, "highest_NQR_line_MHz": 0.152}, "H10": {"Vzz_1e21_V_per_m2": 3.16, "asymmetry": 0.13, "isotope": "2H", "quadrupole_coupling_size_MHz": 0.218, "highest_NQR_line_MHz": 0.171}, "H11": {"Vzz_1e21_V_per_m2": 3.53, "asymmetry": 0.11, "isotope": "2H", "quadrupole_coupling_size_MHz": 0.244, "highest_NQR_line_MHz": 0.19}, "H12": {"Vzz_1e21_V_per_m2": 2.83, "asymmetry": 0.06, "isotope": "2H", "quadrupole_coupling_size_MHz": 0.195, "highest_NQR_line_MHz": 0.149}, "H13": {"Vzz_1e21_V_per_m2": 3.23, "asymmetry": 0.12, "isotope": "2H", "quadrupole_coupling_size_MHz": 0.223, "highest_NQR_line_MHz": 0.175}, "H14": {"Vzz_1e21_V_per_m2": 3.17, "asymmetry": 0.13, "isotope": "2H", "quadrupole_coupling_size_MHz": 0.219, "highest_NQR_line_MHz": 0.172}, "C1": {"Vzz_1e21_V_per_m2": 3.78, "asymmetry": 0.38}, "C2": {"Vzz_1e21_V_per_m2": 2.38, "asymmetry": 0.49}, "C3": {"Vzz_1e21_V_per_m2": 2.27, "asymmetry": 0.04}, "C4": {"Vzz_1e21_V_per_m2": 3.18, "asymmetry": 0.02}, "C5": {"Vzz_1e21_V_per_m2": 2.39, "asymmetry": 0.49}, "C6": {"Vzz_1e21_V_per_m2": 3.17, "asymmetry": 0.03}, "C7": {"Vzz_1e21_V_per_m2": 3.83, "asymmetry": 0.3}, "O1": {"Vzz_1e21_V_per_m2": -10.6, "asymmetry": 0.99, "isotope": "17O", "quadrupole_coupling_size_MHz": 6.56, "highest_NQR_line_MHz": 1.74}, "O2": {"Vzz_1e21_V_per_m2": -12.3, "asymmetry": 0.55, "isotope": "17O", "quadrupole_coupling_size_MHz": 7.59, "highest_NQR_line_MHz": 2.16}, "O3": {"Vzz_1e21_V_per_m2": -12.5, "asymmetry": 0.81, "isotope": "17O", "quadrupole_coupling_size_MHz": 7.73, "highest_NQR_line_MHz": 2.11}, "O4": {"Vzz_1e21_V_per_m2": -10.3, "asymmetry": 0.91, "isotope": "17O", "quadrupole_coupling_size_MHz": 6.38, "highest_NQR_line_MHz": 1.71}, "O5": {"Vzz_1e21_V_per_m2": -13.5, "asymmetry": 0.82, "isotope": "17O", "quadrupole_coupling_size_MHz": 8.34, "highest_NQR_line_MHz": 2.27}, "O6": {"Vzz_1e21_V_per_m2": -11.8, "asymmetry": 0.74, "isotope": "17O", "quadrupole_coupling_size_MHz": 7.3, "highest_NQR_line_MHz": 2.01}, "O7": {"Vzz_1e21_V_per_m2": -12.6, "asymmetry": 0.92, "isotope": "17O", "quadrupole_coupling_size_MHz": 7.77, "highest_NQR_line_MHz": 2.08}, "O8": {"Vzz_1e21_V_per_m2": -12.2, "asymmetry": 0.7, "isotope": "17O", "quadrupole_coupling_size_MHz": 7.53, "highest_NQR_line_MHz": 2.09}, "O9": {"Vzz_1e21_V_per_m2": -12.4, "asymmetry": 0.87, "isotope": "17O", "quadrupole_coupling_size_MHz": 7.71, "highest_NQR_line_MHz": 2.08}, "O10": {"Vzz_1e21_V_per_m2": -11.6, "asymmetry": 0.6, "isotope": "17O", "quadrupole_coupling_size_MHz": 7.2, "highest_NQR_line_MHz": 2.03}}}, "structure": {"cell": {"a": 6.968, "b": 8.064, "c": 10.861, "alpha": 71.93, "beta": 75.85, "gamma": 78.42}, "sites": [["Na", "2i", 0.4343, 0.9205, 0.801], ["Co", "1a", 0, 0, 0], ["H", "2i", 0.0382, 0.8347, 0.8188], ["H", "2i", 0.0956, 0.7026, 0.9549], ["H", "2i", 0.1538, 0.1572, 0.3281], ["H", "2i", 0.1773, 0.9826, 0.293], ["H", "2i", 0.173, 0.157, 0.6782], ["H", "2i", 0.1708, 0.0175, 0.6129], ["H", "2i", 0.2397, 0.5991, 0.7218], ["H", "2i", 0.2736, 0.3861, 0.0628], ["H", "2i", 0.3129, 0.1346, 1.004], ["H", "2i", 0.3347, 0.9363, 0.08], ["H", "2i", 0.341, 0.2045, 0.4417], ["H", "2i", 0.3929, 0.7361, 0.4889], ["H", "2i", 0.3727, 0.3573, 0.3063], ["H", "2i", 0.4569, 0.3593, 0.949], ["C", "2i", 0.016, 0.625, 0.1892], ["C", "2i", 0.0338, 0.4819, 0.6702], ["C", "2i", 0.0455, 0.5381, 0.4329], ["C", "2i", 0.1829, 0.5849, 0.6417], ["C", "2i", 0.2105, 0.6317, 0.4082], ["C", "2i", 0.27, 0.661, 0.5107], ["C", "2i", 0.3408, 0.6862, 0.2746], ["O", "2i", 0.0057, 0.2091, 0.8263], ["O", "2i", 0.0601, 0.5516, 0.0984], ["O", "2i", 0.0758, 0.0803, 0.3116], ["O", "2i", 0.1178, 0.8168, 0.8872], ["O", "2i", 0.2611, 0.0916, 0.6188], ["O", "2i", 0.2891, 0.0184, 1.0009], ["O", "2i", 0.3695, 0.23, 0.3455], ["O", "2i", 0.3854, 0.8415, 0.2346], ["O", "2i", 0.3844, 0.3, 0.0369], ["O", "2i", 0.4038, 0.5723, 0.2119]], "relaxed_in": "r²SCAN+U+rVV10 (U = 2.3 eV on Co)", "starting_structure": "a measured one from the Crystallography Open Database"}, "ground_state": {"method": "r²SCAN+U+rVV10", "program": "dft", "energy_above_hull_meV_per_atom": 73, "magnetic_order": "ferromagnetic", "kind_of_order_is_decided_in_this_method": false}, "notes_on_the_results": {"notes": ["Where the asymmetry is near 1, Vzz's sign and axis say little.", "The remaining notes are on the crystal's structure and ground state.", "The magnetic order is undecided, since the lowest states are too close to rank with confidence.", "The electrons with a U may settle in several states, and this is the lowest that a search found in this cell."]}, "run_times": {"this_property": ["r²SCAN+U+rVV10 single point with electric field gradients (65 atoms, 72 k-points, spin-polarised): 3.0 min on 16 vCPUs (AMD EPYC)."]}}